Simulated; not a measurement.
{"formula": "Li2AgInCl6", "space_group": "R3", "property": "effective masses", "method": {"name": "r²SCAN without spin–orbit coupling or phonons, as the bare bands' conductivity masses, averaged over each edge's carriers at 300 K", "program": "The DFT code and BoltzTraP2 26.3.1", "known_error": "We have no test on bands as narrow as its holes', whose masses depend strongly on the functional, and whose real carriers often hop as small polarons, while in our tests the electrons' masses of 12 semiconductors were 8% off HSE06's."}, "notes": ["A carrier's mass is the harmonic mean over directions.", "The distance to the next band is the least at one k-point, among the states within 0.1 eV of the edge.", "Spin–orbit coupling on its heavy atoms can change the masses markedly.", "Coordinates of k are in the reciprocal axes of the conventional cell.", "The remaining notes are on the crystal's structure and ground state.", "r²SCAN puts Cu's and Ag's filled d levels too high, so such a compound's gap is typically 1 to 2 eV too narrow, and can close."], "values": {"electron_mass_mₑ": 0.57, "electron_masses_by_direction_mₑ": {"in the ab plane": 0.57, "along c": 0.56}, "electron_density_of_states_mass_mₑ": 0.55, "effective_density_of_conduction_states_at_300_K_per_cm3": 1e+19, "conduction_bottom_at": "Γ", "distance_to_the_next_conduction_band_eV": 2.68, "hole_mass_mₑ": 6.2, "hole_masses_by_direction_mₑ": {"in the ab plane": 8.2, "along c": 4.2}, "hole_density_of_states_mass_mₑ": 6.9, "effective_density_of_valence_states_at_300_K_per_cm3": 4.6e+20, "valence_top_at": "near k = (0, 0, 0.42)", "distance_to_the_next_valence_band_eV": 0.0}, "structure": {"cell": {"a": 6.497, "c": 17.873}, "sites": [["Li", "3a", 0, 0, 0], ["Li", "3a", 0, 0, 0.4885], ["Ag", "3a", 0, 0, 0.201], ["In", "3a", 0, 0, 0.6829], ["Cl", "9b", 0.0129, 0.3392, 0.7549], ["Cl", "9b", 0.0147, 0.6362, 0.2587]], "relaxed_in": "r²SCAN", "starting_structure": "a calculated one from the Alexandria database"}, "ground_state": {"method": "r²SCAN", "program": "dft", "energy_above_hull_meV_per_atom": 8, "magnetic_order": "none"}, "run_times": {"this_property": ["r²SCAN single point with band energies, 3 runs (10 atoms, 50 k-points): from 13 s (bands at 1 k-point) to 41 s (bands at 67 k-points) on 4 vCPUs (Intel Xeon), summing to 72 s.", "r²SCAN single point with band energies, 3 runs (10 atoms, 50 k-points): from 15 s to 27 s (both of those: bands at 320 k-points) on 16 vCPUs (Intel Xeon), summing to 61 s.", "BoltzTraP2, band interpolation and Boltzmann transport (10 atoms, 3 bands, 383 irreducible k-points): 6 s on 4 vCPUs (AMD EPYC).", "Together these used 21 vCPU-minutes."]}}